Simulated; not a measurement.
{"formula": "BaNb4O6", "space_group": "P4/mmm", "property": "lattice thermal conductivity", "of": {"temperature_K": 600}, "method": {"name": "the phonons' Boltzmann equation with three-phonon, four-phonon and isotope scattering but none by electrons, and wave-like tunnelling between branches, on forces from r²SCAN", "program": "The DFT code, phono3py 4.13 and FourPhonon 1.3, with our own scripts for the force constants", "known_error": "In our test on six metals, against the lattice's part in published calculations that have the electrons' scattering, three came within 15% and three were about 2 to 4 times too high, and four carbides and nitrides that we checked for their high values were 4 to 9 times too high."}, "notes": ["The crystal is taken as perfectly ordered, and any mixing of its elements on one kind of site, as in a solid solution, would usually lower the conductivity, and greatly if their masses differ widely.", "The conductivity is a mean over directions, for the perfect lattice as it is at 0 K, whether or not that survives to this temperature.", "The force constants were fitted to the forces in 80 randomly displaced supercells, without the long-range forces of Born charges, which need a gap.", "In r²SCAN the crystal has no gap, or one of under 0.1 eV. Heat that electrons carry, which is most of a good metal's, is left out, and so is their scattering of phonons. In our test, InAs, InSb and black phosphorus, whose calculated gaps are under 0.1 eV, came within 13% of their measured conductivities. Cu, TiC and θ-TaN came within 15% of the lattice's part in published calculations that have that scattering, but W was 4 times as high. Al was about 2 to 3.5 times as high as published even without it.", "The strongest bonds set the cubic forces' share, which says little of a loosely held atom.", "The carriers' medians are weighted by the heat that each mode carries, and that of the free path needn't be the product of the other two. These medians follow whichever modes still carry the heat, so more scattering can raise them.", "Branches are counted from the lowest at each wavevector.", "The phonons' mesh has 847 wavevectors, and a listed mode's share of the heat is that of all its equivalent wavevectors together. The modes nearest Γ also stand for the longer waves that the mesh misses, so their shares, and those of the lowest frequencies, depend on the mesh. The four-phonon rates are sampled at random, so the lifetime and share of a mode that is scattered mostly that way can be far off.", "Tunnelling between branches is in the conductivity, and is left out of the shares of the heat and of the medians. Tunnelling isn't calculated again for any figure in grains, with one isotope or without four-phonon scattering.", "The grains' walls are taken to scatter every phonon.", "The heat capacity and the diffusivity too are the vibrations' alone.", "The supercells' electrons are smeared by 0.2 eV, which weakens any anomaly that comes from the Fermi surface.", "Wavevectors q are in the reciprocal axes of the conventional cell."], "structure": {"cell": {"a": 4.192, "c": 8.215}, "sites": [["Ba", "1a", 0, 0, 0], ["Nb", "2e", 0, 0.5, 0.5], ["Nb", "2h", 0.5, 0.5, 0.2536], ["O", "1b", 0, 0, 0.5], ["O", "1c", 0.5, 0.5, 0], ["O", "4i", 0, 0.5, 0.243]], "relaxed_in": "r²SCAN", "starting_structure": "a calculated one from the Materials Project"}, "values": {"conductivity_W_per_m_K": 5.3, "conductivity_by_axis_W_per_m_K": {"a": 6.3, "b": 6.3, "c": 3.3}, "isotopically_pure_conductivity_W_per_m_K": 5.3, "conductivity_in_100_nm_grains_W_per_m_K": 4.4, "lattice_thermal_diffusivity_mm2_per_s": 1.8, "isochoric_heat_capacity_MJ_per_m3_K": 2.97, "heat_carriers": {"median_free_path_nm": 8.8, "median_speed_km_per_s": 2.9, "median_lifetime_ps": 3.5, "percent_of_heat_capacity_that_carries_half_the_heat": 3.0}, "frequency_below_which_heat_is_carried_cm-1": {"50%": 133, "90%": 372}, "percent_of_heat_by_frequency_cm-1": {"0 to 100": 41, "100 to 200": 29, "200 to 300": 17, "300 to 400": 4, "400 to 500": 1, "500 to 600": 8, "over 600": 1}, "percent_of_heat_by_branch": {"1": 16, "2": 14, "3": 9, "4": 5, "5": 7, "6": 7, "7 to 33": 41}, "modes_that_carry_the_most_heat": [{"branch": 2, "at": "q = (1/11, 0, 0)", "equivalent_wavevectors": 4, "frequency_cm-1": 29, "speed_km_per_s": 3.9, "lifetime_ps": 41, "percent_of_heat": 3.4}, {"branch": 3, "at": "q = (1/11, 0, 1/7)", "equivalent_wavevectors": 8, "frequency_cm-1": 64, "speed_km_per_s": 6.0, "lifetime_ps": 9.3, "percent_of_heat": 2.9}, {"branch": 1, "at": "q = (1/11, 0, 1/7)", "equivalent_wavevectors": 8, "frequency_cm-1": 36, "speed_km_per_s": 3.8, "lifetime_ps": 23, "percent_of_heat": 2.9}, {"branch": 1, "at": "q = (1/11, 0, 0)", "equivalent_wavevectors": 4, "frequency_cm-1": 27, "speed_km_per_s": 3.7, "lifetime_ps": 27, "percent_of_heat": 2.0}, {"branch": 3, "at": "q = (1/11, 0, 0)", "equivalent_wavevectors": 4, "frequency_cm-1": 55, "speed_km_per_s": 6.6, "lifetime_ps": 8.3, "percent_of_heat": 2.0}, {"branch": 2, "at": "q = (1/11, 0, 1/7)", "equivalent_wavevectors": 8, "frequency_cm-1": 37, "speed_km_per_s": 3.7, "lifetime_ps": 14, "percent_of_heat": 1.7}, {"branch": 3, "at": "q = (0, 0, 1/7)", "equivalent_wavevectors": 2, "frequency_cm-1": 37, "speed_km_per_s": 6.2, "lifetime_ps": 18, "percent_of_heat": 1.4}, {"branch": 1, "at": "q = (1/11, 1/11, 0)", "equivalent_wavevectors": 4, "frequency_cm-1": 38, "speed_km_per_s": 3.6, "lifetime_ps": 22, "percent_of_heat": 1.3}], "heat_capacity_weighted_anharmonic_linewidth_percent_of_frequency": 2.0, "cubic_forces_at_classical_thermal_displacements_percent_of_harmonic": 20, "four_phonon_percent_of_heat_carrying_phonons_scattering": 16, "tunnelling_percent_of_conductivity": 5}, "ground_state": {"method": "r²SCAN", "program": "dft", "energy_above_hull_meV_per_atom": 0, "magnetic_order": "none"}, "notes_on_the_results": {"notes": ["The conductivity would be 23% higher without four-phonon scattering, and 1% lower in the relaxation-time approximation.", "Our own correction for the longest sound waves, which phono3py's mesh samples poorly, gives 9% of the conductivity.", "A separate calculation of its harmonic spectrum, by frozen waves, found no imaginary mode at its own wavevectors."]}, "run_times": {"this_property": ["Drawing of randomly displaced supercells: 1 s on 4 vCPUs (Intel Xeon).", "r²SCAN single point, 84 runs: from 10 s (33 atoms, 45 k-points) to 92 s (55 atoms, 36 k-points) on 16 vCPUs, summing to 44 min.", "phono3py and FourPhonon, phonon Boltzmann transport with three-phonon scattering and randomly sampled four-phonon processes, after a fit of force constants to given forces (11 atoms, 847 three-phonon q-points): 2.7 min on 16 vCPUs (AMD EPYC).", "Together these used 13 vCPU-hours."]}}